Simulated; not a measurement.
{"material": "amorphous Si₇₂C₂₈ at 2.301 g/cm³", "nominal_atomic_percent": {"C": 28.0, "Si": 72.0}, "how_its_cells_were_made": "Learned potentials (NEPs) cooled 6 melts of about 100 atoms (starting temperature 2900 to 3200 K) at 6.5 to 27 K/ps, at the stated density. Of several coolings of each, the amorphous one of lowest energy was annealed by the learned potential PET-MAD. The amorphous ones were 5 from the NEP fitted to PBEsol. VASP, in r²SCAN+rVV10 without spin, then relaxed each glass's atoms at 0 K. Springs hindered gas molecules from forming while it was hot. The density is an input. So fast a quench leaves far more dangling bonds than a real film has, and the composition may really crystallise or unmix.", "remarks": ["Some of these results are doubtful; see the notes after them."], "cell": "Number 1 of 5. One cell's values scatter about the glass's.", "atoms_in_the_cell": {"C": 28, "Si": 72}, "structure": {"method": "A learned potential's quench, last relaxed in r²SCAN+rVV10 by our DFT code.", "cubic_cell_side_angstrom": 11.939, "positions_angstrom": {"C": [[1.29, 6.53, 9.45], [6.96, 10.78, 8.19], [6.03, 4.16, 11.41], [4.54, 9.91, 6.51], [10.09, 6.76, 5.25], [4.68, 8.43, 8.71], [3.74, 11.53, 0.49], [2.92, 8.47, 11.32], [4.06, 11.42, 9.18], [3.09, 5.22, 11.17], [0.72, 3.74, 10.01], [1.27, 11.33, 10.53], [5.69, 6.98, 11.25], [3.56, 2.05, 11.09], [5.69, 1.77, 1.24], [11.64, 9.01, 11.07], [6.49, 1.21, 10.07], [8.6, 8.67, 9.7], [6.03, 9.94, 11.01], [0.87, 6.62, 0.84], [10.97, 8.01, 8.02], [4.96, 8.89, 1.64], [1.05, 6.73, 6.3], [5.6, 5.87, 1.73], [10.71, 5.07, 7.89], [1.71, 9.34, 8.31], [7.88, 8.15, 1.23], [10.54, 6.41, 10.64]], "Si": [[11.69, 10.89, 11.7], [9.41, 1.36, 6.96], [10.9, 1.65, 5.14], [7.25, 4.24, 4.58], [7.86, 9.32, 11.37], [5.22, 4.94, 3.3], [1.84, 1.59, 7.64], [8.75, 11.39, 2.37], [0.87, 7.67, 7.98], [1.98, 6.77, 11.3], [11.72, 5.38, 9.6], [4.76, 5.5, 11.91], [0.25, 4.92, 6.66], [9.48, 5.47, 4.01], [7.09, 0.3, 6.93], [2.24, 3.5, 11.3], [4.69, 11.52, 3.57], [3.06, 0.13, 10.73], [11.32, 3.92, 4.58], [3.83, 1.42, 0.99], [1.47, 9.43, 10.3], [4.8, 8.43, 10.55], [5.92, 11.32, 9.69], [10.36, 9.51, 6.99], [9.03, 5.45, 11.21], [8.02, 9.18, 2.93], [5.44, 9.27, 3.43], [3.76, 8.89, 5.12], [9.42, 3.6, 8.03], [0.63, 0.11, 1.79], [2.89, 5.5, 9.23], [5.32, 10.51, 0.68], [7.87, 7.62, 8.06], [6.05, 9.22, 7.58], [5.53, 2.34, 11.27], [6.15, 1.97, 8.27], [3.08, 8.67, 1.39], [6.4, 0.18, 2.03], [6.42, 5.79, 8.13], [9.95, 6.67, 7.19], [1.69, 6.92, 2.45], [4.93, 11.67, 5.91], [2.94, 5.29, 3.89], [4.05, 0.88, 7.84], [0.01, 7.31, 4.71], [2.91, 6.73, 5.84], [0.37, 0.3, 9.1], [1.73, 2.36, 1.59], [9.91, 8.61, 4.75], [8.35, 1.17, 10.57], [6.79, 5.65, 10.41], [11.29, 7.3, 0.22], [1.54, 3.3, 3.79], [9.38, 3.21, 10.41], [1.66, 3.77, 8.3], [9.2, 6.75, 1.48], [7.2, 3.88, 7.12], [6.25, 2.91, 2.7], [1.31, 1.4, 5.36], [9.2, 11.33, 0.03], [10.98, 11.83, 3.58], [0.54, 10.56, 7.31], [3.55, 9.81, 8.17], [1.11, 10.95, 5.01], [6.1, 7.52, 1.08], [10.4, 8.12, 9.82], [9.88, 0.26, 8.97], [11.58, 2.3, 10.52], [8.72, 10.2, 8.57], [6.78, 4.51, 1.15], [4.31, 6.74, 7.91], [2.74, 10.93, 2.01]]}}, "density": {"method": "It's an input.", "g_per_cm3": 2.3}, "pressure": {"method": "The static pressure at that density, in r²SCAN+rVV10 by our DFT code.", "known_error": "It was within 1.5 GPa of VASP's in 19 films. It depends on the quench, and isn't a prediction of a deposited film's stress.", "gpa": -6.5}, "thermal_conductivity": {"method": "Calculated by the harmonic theory of Allen and Feldman, in r²SCAN+rVV10 without spin, by our plane-wave PAW DFT code. That relaxed the cell's atoms again at its volume, to 0.003 eV/Å, and found its force constants by perturbation theory, at 500 eV and the k-point (¼, ¼, ¼). They were interpolated to 4×4×4 wavevectors. The long-ranged forces of the Born charges are left out in this cell, where the filled and empty levels at that k-point, which may be a defect's, lie within 0.5 eV, and the levels there are smeared by 0.05 eV. A mode's diffusivity sums its couplings to the others by the heat flux, and we gave that sum's delta function a Gaussian's standard deviation of 1.3 meV, which is four spacings of the lower half of the modes. The modes have Bose–Einstein statistics, and the structure is frozen at every temperature. Anharmonicity, the long free paths of sound waves, any electrons' heat and a film's interfaces are left out.", "known_error": "It failed its check, and can read far too low. For 17 films of silicon nitride, silicon and carbon at room temperature, it gave a median 0.7 of the measured value, and 0.4 to 1.0 for eight in ten. It told them apart no better than one constant does. Hydrogenated silicon came out at a third of the measured value, and a bulk diamond-like carbon at under a tenth. Three carbon films read 0.8 to 1.5 at room temperature, and 0.4 to 0.9 at 100 K.", "cautions": ["Some of these results are doubtful; see the notes after them."], "at_300_k_w_per_m_k": 0.714, "along_x_y_and_z_at_300_k_w_per_m_k": [0.795, 0.729, 0.617], "by_temperature_w_per_m_k": {"100 K": 0.377, "150 K": 0.529, "200 K": 0.621, "250 K": 0.677, "300 K": 0.714, "400 K": 0.755, "500 K": 0.777, "600 K": 0.789}, "notes_on_the_results": {"cautions": ["In this cell, halving or doubling the Gaussian changes the value at 100 K by 15%."]}}, "notes_on_the_results": {"remarks": ["1 of the 6 melts ended with crystallites or stacked layers, and is left out.", "The cells that count have small voids, as 2% of their volume lies over 2.5 Å from any atom."]}, "run_times": ["r²SCAN+rVV10 relaxation, perturbation theory and Allen–Feldman sums in our DFT code (100 atoms): 539 s on 16 vCPUs (AMD EPYC)."]}